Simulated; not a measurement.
{"formula": "BaSrSi4O4N4", "space_group": "P1", "property": "dielectric response", "method": {"name": "r²SCAN perturbation theory, at 0 K", "program": "dft", "known_error": "In our tests against measurements, in r²SCAN, electronic permittivities of main-group and closed-shell compounds were typically 4% too high (65 crystals), and static ones under 20 were 4% off (85, mostly measured at room temperature)."}, "notes": ["The indices and the reflectance, at normal incidence, hold well below the gap and above the vibrations, and the polarisability is by Clausius and Mossotti's relation. A single permittivity is a mean over directions, and the single index and the reflectance follow from the mean electronic permittivity. The principal indices are listed lowest first, and the birefringence is their spread.", "Tensors have x along a and y in the plane of a and b, and a Born tensor is that of the atom at its site's listed position, with a row for each direction of the field. An element's sites are numbered in the structure's order.", "The listed frequencies are harmonic, at Γ and transverse, with each degenerate set given once. Stability away from Γ wasn't calculated.", "The static permittivity is for a cell that keeps its shape, so it leaves out any part from a piezoelectric strain.", "The remaining notes are on the crystal's structure and ground state.", "The gap in r²SCAN is typically 20 to 30% too narrow, by our tests."], "values": {"static_permittivity": 10.7, "electronic_permittivity": 3.38, "ionic_permittivity": 7.34, "refractive_index": 1.84, "principal_refractive_indices": [1.805, 1.846, 1.862], "birefringence": 0.057, "reflectance_below_the_gap": 0.087, "electronic_polarisability_Å3_per_formula_unit": 19.8, "static_permittivity_tensor": [[9.09, -0.95, -0.77], [-0.95, 11.4, -0.9], [-0.77, -0.9, 11.6]], "electronic_permittivity_tensor": [[3.28, 0.04, 0.04], [0.04, 3.42, -0.04], [0.04, -0.04, 3.43]], "born_charges_e": [{"site": "Ba1", "mean": 2.74, "tensor": [[2.96, 0.18, 0.07], [0.09, 2.58, -0.02], [0.01, -0.05, 2.68]]}, {"site": "Ba2", "mean": 2.74, "tensor": [[2.98, 0.1, 0.17], [0.04, 2.57, -0.01], [0.1, -0.02, 2.67]]}, {"site": "Sr1", "mean": 2.56, "tensor": [[2.7, 0.06, 0.12], [0.01, 2.53, -0.07], [0.03, -0.05, 2.46]]}, {"site": "Sr2", "mean": 2.56, "tensor": [[2.7, 0.12, 0.05], [0.04, 2.52, -0.04], [0.02, -0.04, 2.46]]}, {"site": "Si1", "mean": 3.14, "tensor": [[2.79, -0.02, 0.08], [-0.1, 3.25, 0.03], [-0.03, 0, 3.38]]}, {"site": "Si2", "mean": 3.13, "tensor": [[2.81, -0.05, 0.01], [0.02, 3.2, 0.04], [-0.04, -0.02, 3.39]]}, {"site": "Si3", "mean": 3.11, "tensor": [[2.89, 0.15, -0.01], [0.27, 3.22, -0.12], [0.14, -0.12, 3.23]]}, {"site": "Si4", "mean": 3.09, "tensor": [[2.91, 0.09, 0], [0.36, 3.09, -0.12], [0.11, -0.12, 3.27]]}, {"site": "Si5", "mean": 3.1, "tensor": [[2.93, -0.01, 0.13], [0.23, 3.17, -0.14], [0.28, -0.13, 3.19]]}, {"site": "Si6", "mean": 3.11, "tensor": [[2.87, 0.02, 0.11], [0.11, 3.27, -0.12], [0.32, -0.14, 3.18]]}, {"site": "Si7", "mean": 3.14, "tensor": [[2.81, 0, -0.07], [0.03, 3.38, -0.06], [-0.02, 0.01, 3.23]]}, {"site": "Si8", "mean": 3.13, "tensor": [[2.78, 0.08, -0.01], [-0.12, 3.39, 0], [-0.02, 0.03, 3.22]]}, {"site": "O1", "mean": -1.99, "tensor": [[-2.47, 0.02, -0.19], [0.02, -1.75, -0.11], [-0.15, -0.1, -1.74]]}, {"site": "O2", "mean": -2.04, "tensor": [[-2.57, -0.18, -0.12], [-0.2, -1.71, -0.19], [-0.12, -0.16, -1.86]]}, {"site": "O3", "mean": -2.01, "tensor": [[-2.43, 0.26, 0.09], [0.27, -1.84, 0.22], [0.08, 0.18, -1.78]]}, {"site": "O4", "mean": -2.05, "tensor": [[-2.49, 0.2, 0.07], [0.17, -1.8, 0.22], [0.07, 0.19, -1.88]]}, {"site": "O5", "mean": -2.06, "tensor": [[-2.51, 0.07, 0.24], [0.04, -1.73, 0.17], [0.22, 0.22, -1.94]]}, {"site": "O6", "mean": -2.01, "tensor": [[-2.41, 0.14, 0.22], [0.14, -1.81, 0.18], [0.21, 0.21, -1.81]]}, {"site": "O7", "mean": -1.99, "tensor": [[-2.5, -0.08, -0.11], [-0.03, -1.85, -0.09], [-0.1, -0.1, -1.64]]}, {"site": "O8", "mean": -2.03, "tensor": [[-2.54, -0.23, -0.02], [-0.23, -1.81, -0.16], [-0.06, -0.18, -1.75]]}, {"site": "N1", "mean": -2.43, "tensor": [[-2.03, -0.25, -0.47], [-0.43, -2.75, 0.12], [-0.55, 0.2, -2.5]]}, {"site": "N2", "mean": -2.44, "tensor": [[-2.01, -0.28, -0.52], [-0.39, -2.8, 0.17], [-0.64, 0.22, -2.5]]}, {"site": "N3", "mean": -2.41, "tensor": [[-1.52, 0.39, -0.11], [0.52, -2.8, -0.05], [-0.06, -0.04, -2.9]]}, {"site": "N4", "mean": -2.4, "tensor": [[-1.55, 0.38, -0.11], [0.41, -2.77, -0.08], [-0.04, -0.1, -2.9]]}, {"site": "N5", "mean": -2.4, "tensor": [[-1.55, -0.08, 0.38], [-0.04, -2.88, -0.05], [0.44, -0.05, -2.77]]}, {"site": "N6", "mean": -2.41, "tensor": [[-1.51, -0.05, 0.41], [0.06, -2.94, -0.05], [0.48, -0.04, -2.77]]}, {"site": "N7", "mean": -2.44, "tensor": [[-2.01, -0.55, -0.22], [-0.67, -2.48, 0.18], [-0.36, 0.14, -2.81]]}, {"site": "N8", "mean": -2.43, "tensor": [[-2.03, -0.49, -0.19], [-0.6, -2.45, 0.16], [-0.32, 0.08, -2.81]]}], "infrared_active_frequencies_cm-1": [57, 59, 75, 86, 92, 95, 107, 110, 118, 134, 139, 149, 164, 170, 189, 203, 206, 207, 233, 240, 249, 252, 259, 270, 271, 283, 311, 331, 332, 335, 345, 348, 349, 372, 374, 376, 379, 393, 393, 397, 426, 439, 440, 449, 453, 454, 480, 482, 501, 556, 618, 618, 624, 631, 643, 644, 697, 842, 869, 874, 879, 884, 888, 890, 892, 909, 910, 913, 926, 927, 932, 951, 952, 965, 979, 990, 997, 999, 1014, 1015, 1025], "permittivity_that_each_adds": [0.0, 0.04, 0.11, 0.91, 0.46, 0.38, 0.25, 1.61, 0.31, 0.02, 0.03, 0.01, 0.01, 0.07, 0.03, 0.2, 0.0, 0.45, 0.01, 0.04, 0.09, 0.0, 0.16, 0.0, 0.0, 0.01, 0.02, 0.0, 0.0, 0.02, 0.01, 0.0, 0.0, 0.14, 0.01, 0.17, 0.34, 0.0, 0.0, 0.0, 0.0, 0.0, 0.0, 0.0, 0.01, 0.0, 0.0, 0.16, 0.08, 0.05, 0.0, 0.0, 0.0, 0.01, 0.0, 0.0, 0.0, 0.34, 0.11, 0.02, 0.01, 0.04, 0.01, 0.18, 0.01, 0.08, 0.06, 0.0, 0.0, 0.0, 0.12, 0.0, 0.0, 0.0, 0.0, 0.06, 0.0, 0.04, 0.0, 0.01, 0.01], "other_optical_frequencies_cm-1": [], "highest_polar_longitudinal_frequency_cm-1": 1090}, "structure": {"cell": {"a": 7.294, "b": 7.283, "c": 7.281, "alpha": 82.16, "beta": 80.98, "gamma": 81.03}, "sites": [["Ba", "1a", 0, 0, 0], ["Ba", "1a", 0.1111, 0.9918, 0.474], ["Sr", "1a", 0.1237, 0.47, 0.9653], ["Sr", "1a", 0.9845, 0.5264, 0.5078], ["Si", "1a", 0.4462, 0.6519, 0.2044], ["Si", "1a", 0.4553, 0.1535, 0.7071], ["Si", "1a", 0.4552, 0.5555, 0.606], ["Si", "1a", 0.4639, 0.0611, 0.1043], ["Si", "1a", 0.6446, 0.878, 0.4262], ["Si", "1a", 0.656, 0.3803, 0.9258], ["Si", "1a", 0.6578, 0.7761, 0.8298], ["Si", "1a", 0.661, 0.2815, 0.3327], ["O", "1a", 0.2266, 0.668, 0.1828], ["O", "1a", 0.2336, 0.1782, 0.6967], ["O", "1a", 0.2369, 0.6387, 0.6439], ["O", "1a", 0.2502, 0.1606, 0.1336], ["O", "1a", 0.8608, 0.8371, 0.3371], ["O", "1a", 0.8718, 0.3526, 0.8314], ["O", "1a", 0.8796, 0.3053, 0.3195], ["O", "1a", 0.8802, 0.7854, 0.7993], ["N", "1a", 0.493, 0.8643, 0.2671], ["N", "1a", 0.5046, 0.3628, 0.768], ["N", "1a", 0.5114, 0.4837, 0.384], ["N", "1a", 0.5216, 0.9839, 0.8848], ["N", "1a", 0.5946, 0.1, 0.4995], ["N", "1a", 0.5939, 0.5999, 1.0015], ["N", "1a", 0.601, 0.7184, 0.6216], ["N", "1a", 0.6201, 0.2155, 0.1205]], "relaxed_in": "r²SCAN", "starting_structure": "a calculated one from the Alexandria database"}, "ground_state": {"method": "r²SCAN", "program": "dft", "energy_above_hull_meV_per_atom": 2, "magnetic_order": "none"}, "notes_on_the_results": {"notes": ["Of the 7.34 that the ions add to the mean permittivity, 1.61 comes from the vibration at 110 cm⁻¹ (kinetic energy 30% Sr, 23% O, 21% Ba, 16% Si and 11% N) and 0.91 from that at 86 cm⁻¹ (40% Ba, 30% Sr and 13% Si). The lowest vibration that adds 0.1 or more is at 75 cm⁻¹ (78% Ba and 13% Sr), and adds 0.11. The polar vibrations' mean frequency, weighted by what each adds and taken over inverse squares, is 128 cm⁻¹.", "The lowest optical vibration's kinetic energy is 67% Ba and 28% Sr, and the highest one's 57% O and 40% Si."]}, "run_times": {"this_property": ["r²SCAN DFPT Γ-point phonons, permittivity and Born charges with their ground state (28 atoms, 36 k-points, further k-points of its own for the field's response): 3.7 min on 16 vCPUs (Intel Xeon)."]}}